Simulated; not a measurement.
{"formula": "Cu3InS4", "space_group": "Pmn2_1", "property": "plasma frequency and Fermi velocity", "method": {"name": "r²SCAN", "program": "The DFT code and BoltzTraP2 26.3.1", "known_error": "In our tests on 28 metals, its plasma frequencies missed the measured ones by 13% in the median and were mostly too high, most of all in the magnets Fe and FeSn, at 1.7 and 2.6 times the measured."}, "notes": ["BoltzTraP2 interpolated the bands from 305 irreducible k-points. The sums over the Fermi surface are at 300 K, without spin–orbit coupling. The plasma frequency is Drude's, unscreened. All electrons are taken to have one mean free path λ, which isn't calculated. Correlations that make electrons heavier are left out."], "structure": {"cell": {"a": 7.503, "b": 6.481, "c": 6.295}, "sites": [["Cu", "2a", 0, 0.1728, 0], ["Cu", "4b", 0.2496, 0.6644, 0.001], ["In", "2a", 0, 0.8379, 0.5007], ["S", "2a", 0, 0.1961, 0.6428], ["S", "2a", 0, 0.839, 0.1055], ["S", "4b", 0.2342, 0.3435, 0.144]], "relaxed_in": "r²SCAN", "starting_structure": "a calculated one from the Alexandria database"}, "values": {"plasma_frequency_eV": 2.82, "rms_fermi_velocity_1e5_m_per_s": 3.18, "resistivity_times_mean_free_path_1e-16_ohm_m2": 20.7, "lowest_plasma_frequency_eV": 2.24, "highest_plasma_frequency_eV": 3.49, "resistivity_times_mean_free_path_along_best_axis_1e-16_ohm_m2": 13.5, "resistivity_times_mean_free_path_along_worst_axis_1e-16_ohm_m2": 32.9}, "ground_state": {"method": "r²SCAN", "program": "dft", "energy_above_hull_meV_per_atom": 11, "magnetic_order": "none"}, "notes_on_the_results": {"notes": ["The plasma frequency is 3.49 eV along c, 2.58 along a and 2.24 along b, with a root mean square of 2.82. On their own k-mesh, these sums have 0.58 states per eV and atom at the Fermi level.", "The resistivity times λ is 13.5 × 10⁻¹⁶ Ω m² along c, 24.6 along a and 32.9 along b, with a harmonic mean of 20.7.", "The remaining notes are on the crystal's structure and ground state.", "Another structure of this formula, one built by analogy with a form of Cu₃SnS₄, in space group I-42m, lies 8 meV per atom below the crystal."]}, "run_times": {"this_property": ["r²SCAN single point with band energies, 5 runs (16 atoms, 150 k-points): from 24 s (bands at 54 k-points) to 60 s (bands at 320 k-points) on 16 vCPUs (Intel Xeon), summing to 3.2 min.", "BoltzTraP2, band interpolation and Boltzmann transport, 3 runs (16 atoms, 7 bands): from 3 s (54 irreducible k-points) to 3 s (305 irreducible k-points) on 4 vCPUs (Intel Xeon), summing to 9 s.", "Together these used 52 vCPU-minutes."]}}